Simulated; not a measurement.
{"formula": "CaY2Al", "space_group": "Immm", "property": "Bader charges", "method": {"name": "r²SCAN, with Bader's analysis of the density", "program": "our DFT code", "known_error": "In our tests on over 100 crystals, our DFT code's and VASP's mean charges of an element differed by 0.01 e in the median, and by about 0.3 e at most, in perchlorates, where our DFT code's match a calculation with all the electrons."}, "notes": ["A Bader charge is not an oxidation state: in a salt it's usually smaller, and in an alloy it also counts how the atoms share the space.", "Our own script averages the atoms' charges, and gives any maximum of the density on a bond between two like atoms of a non-metal or metalloid to those atoms.", "Electrons between the atoms, as in an electride, count as an atom's unless the density has a maximum there."], "structure": {"cell": {"a": 3.766, "b": 5.457, "c": 11.649}, "sites": [["Ca", "2a", 0, 0, 0], ["Y", "4j", 0.5, 0, 0.2909], ["Al", "2c", 0.5, 0.5, 0]], "relaxed_in": "r²SCAN", "starting_structure": "a calculated one from the Alexandria database"}, "values": {"mean_charges_e": {"Ca": 1.26, "Y": 0.41, "Al": -2.08}, "mean_basin_volumes_Å3": {"Ca": 16.6, "Y": 30.0, "Al": 43.0}}, "ground_state": {"method": "r²SCAN", "program": "our DFT code", "energy_above_hull_meV_per_atom": 113, "magnetic_order": "none"}, "run_times": {"this_property": ["Our DFT code, r²SCAN single point with Bader charges (4 atoms, 1,728 k-points): 29 s on 4 vCPUs (Intel Xeon)."]}}